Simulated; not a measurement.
{"formula": "Li2Eu5O8", "space_group": "C2/m", "property": "relaxed structure and formation energy", "method": {"name": "r²SCAN", "program": "dft", "known_error": "On oxides and halides in our tests, it missed measured formation enthalpies by 0.07 eV per atom and volumes by 1% on average. Its competing phases and elements may have used any of our builds. Put on one zero, their energies agreed within 0.13 meV per atom in nine of ten, but about one magnetic run in fifty ended in another state."}, "notes": ["A learned potential took the relaxation's first steps, and DFT finished it. No distortion of lower symmetry was looked for, except any that an order of spins or orbitals brings, so the crystal may be unstable against one.", "The hull is built from a list of measured and predicted phases of these elements, in the same method. Most of those were relaxed by a learned potential and then loosely by DFT, which in a few left the potential's cell as it was.", "A label such as Eu1 counts that element's sites, in the structure's order.", "The formation energy is relative to bcc Li, distorted bcc Eu (antiferromagnetic in r²SCAN) and O₂ molecules.", "Our list of phases has no other structure of this formula, so none was compared.", "r²SCAN can make the volume of a compound of divalent Eu 5% too small.", "r²SCAN can choose the wrong magnetic order in a metal."], "caution": "Some of these results are doubtful; see the notes after them.", "structure": {"cell": {"a": 13.471, "b": 3.493, "c": 9.635, "beta": 119.56}, "sites": [["Li", "4i", 0.3089, 0, 0.7369], ["Eu", "2a", 0, 0, 0], ["Eu", "4i", 0.1098, 0, 0.4351], ["Eu", "4i", 0.3332, 0, 0.1857], ["O", "4i", 0.0809, 0, 0.6573], ["O", "4i", 0.2657, 0, 0.3829], ["O", "4i", 0.319, 0, 0.9353], ["O", "4i", 0.4592, 0, 0.7745]], "relaxed_in": "r²SCAN", "before_relaxation": {"source": "a calculated one from the Materials Project", "space_group": "C2/m", "cell": {"a": 13.485, "b": 3.495, "c": 9.658, "beta": 119.57}, "sites": [["Li", "4i", 0.308, 0, 0.7351], ["Eu", "2a", 0, 0, 0], ["Eu", "4i", 0.1092, 0, 0.4337], ["Eu", "4i", 0.3321, 0, 0.1854], ["O", "4i", 0.0813, 0, 0.6569], ["O", "4i", 0.2652, 0, 0.3828], ["O", "4i", 0.3199, 0, 0.9352], ["O", "4i", 0.4596, 0, 0.7758]]}}, "values": {"formation_energy_eV_per_atom": -2.91, "energy_above_hull_meV_per_atom": 14, "cohesive_energy_eV_per_atom": 5.36, "band_gap_eV": 0.0, "states_at_fermi_level_per_eV_per_atom": 0.97, "unenhanced_sommerfeld_coefficient_mJ_per_K2_per_mol_of_atoms": 2.28, "density_g_per_cm3": 7.59, "volume_Å3_per_atom": 13.15, "magnetic_order": "ferromagnetic", "kind_of_order_is_decided_in_this_method": true, "net_moment_μB_per_formula_unit": 31.0, "dimensions_of_bonding": 3, "is_polar": false, "nearest_neighbours_Å": {"Li–O": 1.85, "Eu–O": 2.23}, "neighbours": {"Li": "5 O (4 at 1.85 to 2.06 and 1 at 2.77 Å) [distorted LiO₅ trigonal bipyramid; 1 more O at 3.16 Å]", "Eu1": "8 O (4 at 2.63 and 4 at 2.81 Å) [EuO₈ cube]", "Eu2 and Eu3": "7 O at 2.23 to 2.63 Å", "O1": "4 Eu (2 at 2.23, 1 at 2.27 and 1 at 2.36 Å) and 1 Li at 2.77 Å", "O2": "2 Li at 2.06 Å (116° apart) and 4 Eu (1 at 2.39, 2 at 2.46 and 1 at 2.48 Å)", "O3": "1 Li at 1.85 Å and 5 Eu (1 at 2.32, 2 at 2.50 and 2 at 2.81 Å)", "O4": "1 Li at 1.87 Å and 5 Eu (2 at 2.48 and 3 at 2.63 Å)"}, "shortest_distances_of_other_pairs_Å": {"Li–Eu": 2.82, "Li–Li": 3.49, "Eu–Eu": 3.49}, "lowest_mixture_of_other_formulas": [{"formula": "Eu3O4", "space_group": "Pnma", "share_of_atoms": 0.467, "formation_energy_eV_per_atom": -3.175, "structure_is_from": "the Materials Project"}, {"formula": "Eu2O3", "space_group": "Ia-3", "share_of_atoms": 0.333, "formation_energy_eV_per_atom": -3.137}, {"formula": "Li2O", "space_group": "Fm-3m", "share_of_atoms": 0.2, "formation_energy_eV_per_atom": -1.982, "structure_is_from": "the Materials Project"}], "energy_above_that_mixture_meV_per_atom": 14}, "notes_on_the_results": {"notes": ["The states at the Fermi level are averaged over about 0.1 eV. Its bands overlap so little that this average may be what gives it most of them, so they and the Sommerfeld coefficient are only rough.", "Through its 5 O, Li shares faces with 3 Eu, edges with 4 Eu, and corners with 2 Li (Li–O–Li 116°) and 5 Eu. Through its 8 O, Eu1 shares faces with 2 Eu, edges with 4 Li and 8 Eu, and corners with 8 Eu. Through its 7 O, Eu2 shares a face with 1 Li, edges with 2 Li and 10 Eu, and corners with 3 Li and 3 Eu. Through its 7 O, Eu3 shares faces with 2 Li, edges with 11 Eu, and corners with 2 Li and 3 Eu.", "The relaxed crystal is itself among the listed phases, one from the Materials Project, and the Materials Project or the COD lists a sample in its space group.", "Its Eu has a moment of about 6 μB, which marks it as trivalent, or nearly so. The real trivalent ion has no moment in its ground state, since its orbital moment, which is left out here, cancels its spin. r²SCAN also puts its one empty majority-spin 4f level at or just above the Fermi level, which closes any real gap or makes it far too narrow.", "It has no gap, as the valence and conduction bands overlap, by at least 0.03 eV. r²SCAN puts europium's filled 4f states too high, which often closes a gap, and then makes its magnetic order unreliable. In that functional the crystal's electrons nearly fill whole bands, so the real one may well be a semiconductor."]}, "run_times": {"relaxation_and_ground_state": ["r²SCAN single point (15 atoms, 54 k-points, spin-polarised): 22 s on 4 vCPUs (AMD EPYC).", "r²SCAN single point, 36 runs (spin-polarised): from 10 s (15 atoms, 144 k-points, light settings) to 55 s (30 atoms, 225 k-points) on 16 vCPUs (AMD EPYC), summing to 12 min.", "r²SCAN relaxation (15 atoms, 225 k-points, spin-polarised, 5 steps): 30 s on 16 vCPUs (AMD EPYC).", "r²SCAN single point with band energies, 2 runs (15 atoms, 450 k-points, spin-polarised): 33 s (bands at 21 k-points) and 58 s (bands at 320 k-points) on 16 vCPUs (AMD EPYC).", "Together these used 3.8 vCPU-hours."]}}